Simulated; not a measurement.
{"formula": "Ag7TaS6", "space_group": "Pc", "property": "point defect", "of": {"defect": "Fe on Ta's site"}, "method": {"name": "HSE06 supercell at one k-point, with the atoms held where r²SCAN left them after a search in PBEsol, and corrected for its size", "program": "VASP 6.6.1, with our DFT code for the band gap and the permittivities, and pydefect 0.10.1 for the correction", "known_error": "Twelve levels of V to Ni in five semiconductors, none an oxide or halide, lay 0.2 eV too near the valence band on average and up to 0.75."}, "notes": ["Where Fe has a partly filled d or f shell, its levels are less sure, since its structures and spins come from semilocal functionals, and a hybrid too can misplace such a shell.", "Only the nearest neighbours are listed, so longer bonds may be left out.", "The remaining notes are on the crystal's structure and ground state.", "r²SCAN puts Cu's and Ag's filled d levels too high, so such a compound's gap is typically 0.6 to 1.1 eV too narrow, and can close."], "caution": "Some of these results are doubtful; see the notes after them.", "values": {"host_band_gap_eV": 1.69, "stable_charges": [0, -1, -2], "transition_levels": [{"charges": "0/-1", "above_valence_band_eV": 0.25, "below_conduction_band_eV": 1.44}, {"charges": "-1/-2", "above_valence_band_eV": 0.72, "below_conduction_band_eV": 0.97}]}, "structure": {"cell": {"a": 7.75, "b": 7.264, "c": 13.249, "beta": 126.58}, "sites": [["Ag", "2a", 0, 0.0147, 0], ["Ag", "2a", 0.0302, 0.4277, 0.9606], ["Ag", "2a", 0.2802, 0.4695, 0.7588], ["Ag", "2a", 0.4436, 0.1406, 0.9361], ["Ag", "2a", 0.6183, 0.2134, 0.7972], ["Ag", "2a", 0.8293, 0.344, 0.5662], ["Ag", "2a", 0.9599, 0.0347, 0.1987], ["Ta", "2a", 0.5727, 0.2479, 0.2615], ["S", "2a", 0.4624, 0.2341, 0.3892], ["S", "2a", 0.4212, 0.0115, 0.1198], ["S", "2a", 0.443, 0.4931, 0.6381], ["S", "2a", 0.8188, 0.273, 0.0325], ["S", "2a", 0.9391, 0.2471, 0.3629], ["S", "2a", 1.0669, 0.2691, 0.7964]], "relaxed_in": "r²SCAN", "starting_structure": "a measured one from the Crystallography Open Database"}, "ground_state": {"method": "r²SCAN", "program": "our DFT code", "energy_above_hull_meV_per_atom": 8, "magnetic_order": "none"}, "notes_on_the_results": {"notes": ["Charges from +1 to −3 were calculated, in a supercell of 56 atoms whose images lie 10.6 Å apart. There, at one mean-value k-point, away from Γ, VASP relaxed 29 defect structures with PBEsol, and then, with r²SCAN, the best at each charge that the defect held. A relaxation stops, often at its first step in the second functional, once it is predicted to gain under 4 meV more in the first or 8 meV in the second, and that gain is counted. One that runs out of steps may have up to 50 meV left. The size correction (after Kumagai and Oba) uses a static permittivity taken as 12.2 to 17.5 by axis. In our DFT code's perturbation theory with r²SCAN a polar vibration is too near zero in frequency to fix the permittivity, and that vibration is taken as real and very soft.", "VASP then ran HSE06 on four of the defect's structures and on the perfect cell, with the atoms held. Those are the states that were stable in r²SCAN or might become so, with any other spin that lay lowest in PBEsol but that neither of the two could hold, and the hybrid hasn't tested any other charge. The valence-band top is the perfect cell's highest level, moved by r²SCAN's step from its k-point to the true top, and the gap of 1.7 eV is HSE06's by our DFT code. These values leave out spin–orbit coupling, which hardly changes the ground state's gap.", "As the Fermi level rises through the gap, the defect's charge goes from 0 to −1, then −2. (0/−1) lies 0.25 eV above the valence-band top and 1.44 eV below the conduction-band bottom. (−1/−2) lies 0.72 eV above the valence-band top and 0.97 eV below the conduction-band bottom. No positive state was found to be stable in the gap (though the crossing (+1/0) lies only 0.15 eV inside the valence band).", "Counting from the valence-band top, the study from r²SCAN's energies, in the same gap, has (+1/0) at 0.37 eV; (0/−1) at 0.63 eV; (−1/−2) at 1.04 eV.", "At a charge of −2, with five unpaired electrons and 84% of the atoms' spin on one Fe, it has 4 S at 2.28 Å, where Ta had 4 S at 2.30 Å, and one Ag atom has moved 0.9 Å towards the defect's site. At a charge of −1, with four unpaired electrons and 87% of the atoms' spin on one Fe, it has 4 S at 2.25 Å, where Ta had 4 S at 2.30 Å. At a charge of 0, with three unpaired electrons and 83% of the atoms' spin on one Fe, it has 4 S at 2.20 Å, where Ta had 4 S at 2.30 Å.", "At a charge of +1, HSE06 leaves a force of 0.7 eV/Å, net of any in the perfect cell, on an atom of a localised state that misses being stable by 0.15 eV, so that state might gain up to some tenths of an eV by relaxing.", "The remaining notes are on the crystal's structure and ground state.", "The crystal's relaxation moved far from the starting structure.", "Learned potentials relaxed some other structures of this formula and put them higher, and DFT didn't calculate them, so one may still be lower."]}, "run_times": {"this_property": ["Our DFT code, r²SCAN single point (28 atoms, 18 k-points): 32 s on 4 vCPUs (AMD EPYC).", "Our DFT code, HSE06 single point with band energies (28 atoms, 24 k-points, bands at 3 k-points): 7.0 min on 32 vCPUs (AMD EPYC).", "Our DFT code, r²SCAN single point with band energies (28 atoms, 32 k-points, bands at 4 k-points): 16 s on 16 vCPUs (AMD EPYC).", "Our DFT code, r²SCAN DFPT Γ-point phonons, permittivity and Born charges with their ground state (28 atoms, 36 k-points, further k-points of its own for the field's response): 8.7 min on 16 vCPUs (AMD EPYC).", "Our DFT code, r²SCAN DFPT Γ-point phonons with their ground state (28 atoms, 150 k-points): 22 min on 16 vCPUs (AMD EPYC).", "pydefect, finite-size charge corrections, 31 runs: 1 to 4 s each on 4 vCPUs (AMD EPYC), summing to 75 s.", "Its runs, timed or not, include those on the perfect crystal, and the semilocal search for the defect's structures."]}}